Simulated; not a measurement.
{"formula": "K3Cu2O4", "space_group": "Cmcm", "property": "magnetic ground state among collinear orders", "method": {"name": "r²SCAN", "program": "dft", "known_error": "On insulators without a U in our tests, it told rightly whether a magnet has a net moment or is an antiferromagnet in 124 of 135, missed measured ordered moments by 0.4 μB on average, and gave an order to 9 of 22 that really have none. Its competing phases and elements may have used one too. Put on one zero, their energies agreed within 0.13 meV per atom in nine of ten, but about one magnetic run in fifty ended in another state."}, "notes": ["The moments are spins alone, and a site's is that within a sphere whose radius is about 0.4 of its atom's shortest bond.", "A label such as Cu2 counts that element's sites, in the structure's order."], "caution": "Some of these results are doubtful; see the notes after them.", "structure": {"cell": {"a": 6.084, "b": 8.984, "c": 10.823}, "sites": [["K", "4c", 0, 0.304, 0.25], ["K", "8f", 0, 0.3474, 0.5678], ["Cu", "4a", 0, 0, 0], ["Cu", "4c", 0, 0.9361, 0.25], ["O", "16h", 0.2047, 0.0641, 0.6128]], "relaxed_in": "r²SCAN", "starting_structure": "a calculated one from the Materials Project"}, "values": {"magnetic_order": "antiferromagnetic", "kind_of_order_is_decided_in_this_method": true, "net_moment_μB_per_formula_unit": 0.0, "site_moments_μB": {"Cu2": [0.59, -0.59], "O": [0.11, -0.11]}, "list_of_orders": [{"order": "the ground state's order (spins opposed in half of the Cu2–Cu2 pairs at 5.42 Å and all at 5.53 Å)", "energy_meV_per_magnetic_atom": -8.2}, {"order": "spins opposed in all of the Cu2–Cu2 pairs at 5.42 Å and all at 5.53 Å", "energy_meV_per_magnetic_atom": -7.0}, {"order": "spins opposed in none of the Cu2–Cu2 pairs at 5.42 Å and all at 5.53 Å", "energy_meV_per_magnetic_atom": -6.9}, {"order": "spins opposed in half of the Cu2–Cu2 pairs at 5.42 Å and half at 5.53 Å", "energy_meV_per_magnetic_atom": -4.9}, {"order": "parallel spins", "energy_meV_per_magnetic_atom": 0}]}, "ground_state": {"method": "r²SCAN", "program": "dft", "energy_above_hull_meV_per_atom": 0}, "notes_on_the_results": {"notes": ["By their coarse meshes of k-points, the list's energies can be several meV off.", "Spins are opposed in half of the Cu2–Cu2 pairs at 5.43 Å and in all at 5.53 Å. The spins form alternating (112) layers, 3.7 Å apart.", "This is the lowest state found from ten collinear starts. The list's distances and energies, per magnetic atom, are from rougher runs with fewer k-points, on the structure relaxed from parallel spins. With the two compared states relaxed and with the full k-points, this state lies 8.5 meV per magnetic atom below parallel spins. The list leaves out further states, from −3.5 up. The atoms that count as magnetic here are half of the Cu.", "Without a U, the gap in r²SCAN of a compound with moments on an open d shell can be several times too narrow."]}}